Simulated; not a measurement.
{"formula": "HfZrPd2Cu2In2", "space_group": "P-4m2", "property": "optical response and colour of a metal", "method": {"name": "r²SCAN", "program": "dft", "known_error": "In our tests on 21 metals, its reflectance near 633 nm missed the measured one by 4 percentage points in the median, but by 19 to 28 in copper, TiN and AuAl₂, and in an earlier test by 38 in VN."}, "notes": ["The spectrum is that of independent particles, without local fields or spin–orbit coupling. The free electrons' damping isn't calculated, but taken as 0.1 eV. The transitions between bands are smeared by 0.1 eV, and their lifetimes, which would smooth peaks and dips, are left out.", "A reflectance is a flat surface's at normal incidence, and the colour is that of its mirror reflection in daylight. They and ε are means over polarisations. The film is free-standing and has that mean ε, and the sunlight is AM1.5G. The sphere is far smaller than the wavelength, and a value for a range is a mean over photon energy. The dip is the lowest clear local minimum from 390 to 750 nm, and its place is only rough.", "r²SCAN puts the filled d bands of Cu too high, so any transitions from them begin too low, in a true metal by some tenths of an eV.", "The lowest plasmon is taken as the first energy at which ε₁ rises through zero with an ε₂ under 2, or under 5 if that zero is sharp. The strongest peak of energy loss can lie far higher. Over 8 eV ε₁ often grazes zero, so the plasmon can be many eV wide, and another zero could have counted. Its energy hasn't been tested against measurement."], "structure": {"cell": {"a": 4.567, "c": 6.508}, "sites": [["Hf", "1a", 0, 0, 0], ["Zr", "1c", 0.5, 0.5, 0.5], ["Pd", "2g", 0, 0.5, 0.2456], ["Cu", "2g", 0, 0.5, 0.7547], ["In", "1b", 0.5, 0.5, 0], ["In", "1d", 0, 0, 0.5]], "relaxed_in": "r²SCAN", "starting_structure": "a calculated one from the Open Quantum Materials Database"}, "values": {"unscreened_plasma_energy_of_free_electrons_eV": 4.02, "polarisation_of_plasmon_and_onset": "none, as they are those of the mean ε", "lowest_plasmon_eV": 13.31, "interband_onset_eV": null, "reflectance_percent": {"450 nm": 38, "550 nm": 40, "633 nm": 49, "650 nm": 51}, "permittivity_at_633_nm": {"ε1": -0.94, "ε2": 14}, "dip_in_reflectance": {"wavelength_nm": 480, "reflectance_percent": 37}, "interband_ε2": {"0.5 eV": 14, "0.75 eV": 23, "1 eV": 30, "1.25 eV": 29, "1.5 eV": 25, "2 eV": 13, "3 eV": 11, "5 eV": 14}, "plasmonic_quality_−ε1/ε2_at_633_nm": 0.07, "colour_CIELAB": {"L*": 70, "a*": 6, "b*": 4, "C*": 8}, "sunlight_absorbed_by_an_opaque_piece_percent": 49, "daylight_through_a_10_nm_film_percent": 37, "width_of_hyperbolic_range_eV": 0.0, "absorption_of_a_small_sphere_in_water_um2_per_um3": {"400 to 700 nm": 16, "700 to 1350 nm": 5.4}, "mean_interband_ε2_from_800_to_2500_nm": 26}, "ground_state": {"method": "r²SCAN", "program": "dft", "energy_above_hull_meV_per_atom": 3, "magnetic_order": "none"}, "notes_on_the_results": {"notes": ["The mean ε₁ first rises through zero at 0.69 eV, but with an ε₂ of 28 that is too damped to count as a plasmon. The lowest zero that is sharp, or has little loss, is the plasmon at 13.31 eV.", "Up to 8 eV, the mean ε₂ of the transitions between bands has local peaks of 31 at 1.1 eV and 17 at 3.8 eV. It is already over 1 at 0.3 eV, the lowest energy that is looked at, so no onset is given. A clear window, in which it stays under 1 just above the plasmon, is looked for only where the plasmon lies under 5 eV.", "Between 0.5 and 5 eV, a small sphere of it in water absorbs with its most prominent peak at 2.20 eV, where its cross-section for each volume is 17 μm² per μm³ and ε is 1.6 + 11i for the polarisation that absorbs most. By 5 eV that cross-section has risen further, to 38. The sphere's plasmon needs ε₁ near −3.5 and a small ε₂.", "From 1.45 eV to 1.54 eV, ε₁ is negative for one polarisation and positive for another. But to count as hyperbolic it has to be larger in size than ε₂ in both, and no such range is 0.05 eV wide. Within that stretch it comes nearest at 1.48 eV, where ε is −0.66 + 26i across c and 0.63 + 25i along c."]}, "run_times": {"this_property": ["r²SCAN single point with independent-particle optics (8 atoms, 490 k-points, 61 empty bands, k·p interpolation between the k-points): 23 min on 4 vCPUs (AMD EPYC)."]}}